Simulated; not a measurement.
{"material": "amorphous BaHfO₃ on Ge", "family": "amorphous insulators on silicon, germanium and other cubic channels", "design": {"channel": "Ge", "host": "Ba", "guest": "Hf", "share": 0.5, "nitrogen": 0}, "what": "one periodic stack of amorphous BaHfO₃ and Ge(001), with two interfaces", "formula": "Ba23Hf23Ge88O85", "method": "A stack is periodic, with two abrupt interfaces on Ge(001), and has no native oxide, interlayer, hydrogen or fixed charge. The insulator has just enough extra anions to take the electrons of the faces' cut bonds. The insulator was melted and quenched between the faces by the learned potential PET-MAD, with every mass set to 25 u, under restraints that keep the channel whole, its back bonds free of anions, the anions apart and the film unpolarised. Then r²SCAN relaxed it for up to about eight steps at one k-point, with the channel's inner planes held, and lined up the two sides by the potentials at their atoms. The insulator's edges are medians over 6 cells of the glass alone, which PET-MAD quenched and r²SCAN relaxed. They are from PBE0 with 1/ε∞ of exact exchange, in one snapshot of PET-MAD's zero-point and 300 K vibrations. The channel's edges are HSE06's at r²SCAN's lattice, with the valence edge raised as spin–orbit coupling raises r²SCAN's. The code is our DFT code, but for the channel's lattice and spin–orbit shift and the glass's ε∞, which are VASP's.", "check_against_measurements": {"summary": "This method failed its check, against internal photoemission from one group on 12 channels and photoemission from seven groups on silicon. Between channels, a change in the insulator's conduction edge over the channel's valence edge was 0.68 eV off (root mean square), where 0.5 was allowed and predicting no change gives 0.70. A change of insulator was 0.69 eV off for electrons, against 0.64, and 0.87 for holes, against 0.92. Without silica, both were about twice as far off as predicting no change. Against internal photoemission, the conduction edges of insulators other than silica lay 0.5 eV too low on silicon, on average, and 0.5 eV too high on germanium. Barriers for holes were 0.7 eV too high on average, and Al₂O₃'s and HfO₂'s on silicon 0.9 to 2.3 eV too high. Nine of the alloy channels weren't compared, SiGe among them. The channel's gap, which the barrier for electrons subtracts, is unchecked, as are the density, the permittivity and the bonds.", "properties": {}}, "caveats": ["The potential feels no long-range field, and it sets where the ions near the interface end up, and so the interface's dipole. Melting eight pairs again in r²SCAN moved their mean barriers by up to 0.7 eV, and the standard errors leave that out.", "A stack has a gap if r²SCAN gives it over 0.3 eV at its one k-point. The others are averaged in, and the mean is unsound if they are the majority.", "By our own rule, a cell is partly crystallised if its cations' strongest Bragg peak is over half a perfect crystal's. Glassy ones have 0.15 to 0.4 of it, and some lie between.", "The hybrid's gaps of these glasses can miss those of real films by about 2 eV either way. Silica's is 9.9 eV against a measured 8.9 (Afanas'ev and Stesmans, 2000)."], "against_photoemission": "This very pair wasn't compared. In the check's HfO₂ on Ge, the insulator's conduction edge over the channel's valence edge is 0.52 eV above one group's measured value, and the barrier for holes is within 0.1 eV of what follows from that group's gap of the insulator. In the check's Hf₂La₂O₇ on Ge, the insulator's conduction edge over the channel's valence edge is 0.71 eV above one group's measured value, and the barrier for holes is 0.65 eV below what follows from that group's gap of the insulator. This design may miss by another amount.", "this_stack": {"electron_barrier_ev": 2.59, "hole_barrier_ev": 2.336, "r2scan_gap_at_one_k_point_ev": 0.865}, "mean_of_all_stacks": {"electron_barrier_ev": 2.449, "hole_barrier_ev": 2.478, "percent_with_a_gap": 90.0}, "partly_crystallised": false, "strongest_bragg_peak_of_the_cations": 0.276, "mean_atom_of_the_channel_faces": {"bonds_to_insulator_anions": 2.0, "bonds_to_insulator_cations": 0.0, "bonds_along_the_face": 0.0, "share_with_under_four_bonds": 0.0}, "largest_force_left_ev_angstrom": 0.248, "quench_ps": 13.8, "structure_from_learned_potential": {"lattice_angstrom": [[11.361, 0.0, 0.0], [0.0, 11.361, 0.0], [0.0, 0.0, 34.429]], "sites_fractional": [["Ge", 0.004, 0.9827, 0.4117], ["Ge", 0.2856, 0.2643, 0.4106], ["Ge", 0.0222, 0.5342, 0.4145], ["Ge", 0.235, 0.7474, 0.4139], ["Ge", 0.5181, 0.0286, 0.4123], ["Ge", 0.7357, 0.2284, 0.417], ["Ge", 0.4751, 0.4903, 0.4184], ["Ge", 0.7817, 0.7736, 0.4054], ["Ge", 0.1305, 0.3799, 0.3757], ["Ge", 0.388, 0.132, 0.3673], ["Ge", 0.132, 0.8759, 0.3678], ["Ge", 0.3738, 0.6277, 0.3744], ["Ge", 0.6251, 0.3794, 0.377], ["Ge", 0.8821, 0.1284, 0.3749], ["Ge", 0.6262, 0.8819, 0.372], ["Ge", 0.8859, 0.6271, 0.3679], ["Ge", 0.0039, 0.2552, 0.3329], ["Ge", 0.2557, 0.0048, 0.3295], ["Ge", 0.0056, 0.7534, 0.3276], ["Ge", 0.2513, 0.5026, 0.3316], ["Ge", 0.5109, 0.2601, 0.3295], ["Ge", 0.7546, 0.0055, 0.3312], ["Ge", 0.5004, 0.7513, 0.3322], ["Ge", 0.7499, 0.4989, 0.3321], ["Ge", 0.125, 0.125, 0.2887], ["Ge", 0.375, 0.375, 0.2887], ["Ge", 0.125, 0.625, 0.2887], ["Ge", 0.375, 0.875, 0.2887], ["Ge", 0.625, 0.125, 0.2887], ["Ge", 0.875, 0.375, 0.2887], ["Ge", 0.625, 0.625, 0.2887], ["Ge", 0.875, 0.875, 0.2887], ["Ge", 0.0, 0.0, 0.2475], ["Ge", 0.25, 0.25, 0.2475], ["Ge", 0.0, 0.5, 0.2475], ["Ge", 0.25, 0.75, 0.2475], ["Ge", 0.5, 0.0, 0.2475], ["Ge", 0.75, 0.25, 0.2475], ["Ge", 0.5, 0.5, 0.2475], ["Ge", 0.75, 0.75, 0.2475], ["Ge", 0.125, 0.375, 0.2062], ["Ge", 0.375, 0.125, 0.2062], ["Ge", 0.125, 0.875, 0.2062], ["Ge", 0.375, 0.625, 0.2062], ["Ge", 0.625, 0.375, 0.2062], ["Ge", 0.875, 0.125, 0.2062], ["Ge", 0.625, 0.875, 0.2062], ["Ge", 0.875, 0.625, 0.2062], ["Ge", 0.0, 0.25, 0.165], ["Ge", 0.25, 0.0, 0.165], ["Ge", 0.0, 0.75, 0.165], ["Ge", 0.25, 0.5, 0.165], ["Ge", 0.5, 0.25, 0.165], ["Ge", 0.75, 0.0, 0.165], ["Ge", 0.5, 0.75, 0.165], ["Ge", 0.75, 0.5, 0.165], ["Ge", 0.125, 0.125, 0.1237], ["Ge", 0.375, 0.375, 0.1237], ["Ge", 0.125, 0.625, 0.1237], ["Ge", 0.375, 0.875, 0.1237], ["Ge", 0.625, 0.125, 0.1237], ["Ge", 0.875, 0.375, 0.1237], ["Ge", 0.625, 0.625, 0.1237], ["Ge", 0.875, 0.875, 0.1237], ["Ge", 0.995, 0.0018, 0.0817], ["Ge", 0.2488, 0.255, 0.0831], ["Ge", 0.9984, 0.4989, 0.0822], ["Ge", 0.2559, 0.748, 0.0812], ["Ge", 0.505, 0.9942, 0.0826], ["Ge", 0.7473, 0.2529, 0.0797], ["Ge", 0.4971, 0.5012, 0.0784], ["Ge", 0.7537, 0.7484, 0.0825], ["Ge", 0.1257, 0.3799, 0.041], ["Ge", 0.3763, 0.1243, 0.0463], ["Ge", 0.1237, 0.8726, 0.044], ["Ge", 0.3825, 0.6361, 0.0341], ["Ge", 0.6164, 0.3701, 0.0348], ["Ge", 0.8738, 0.1284, 0.0384], ["Ge", 0.6333, 0.8705, 0.0402], ["Ge", 0.875, 0.6242, 0.0407], ["Ge", 0.022, 0.2365, 0.9991], ["Ge", 0.2359, 0.0166, 0.0077], ["Ge", 0.0197, 0.7352, 0.0017], ["Ge", 0.2332, 0.518, 0.9985], ["Ge", 0.5025, 0.2103, 0.9965], ["Ge", 0.7423, 0.0053, 0.9973], ["Ge", 0.5321, 0.7526, 0.9904], ["Ge", 0.7282, 0.5245, 0.9991], ["O", 0.7229, 0.5886, 0.7368], ["Hf", 0.6646, 0.3849, 0.587], ["Ba", 0.7396, 0.4994, 0.4819], ["O", 0.2754, 0.8203, 0.4571], ["Ba", 0.8706, 0.3937, 0.7197], ["Ba", 0.1261, 0.8055, 0.7517], ["O", 0.0551, 0.7876, 0.6325], ["O", 0.7524, 0.8009, 0.5221], ["O", 0.1943, 0.1695, 0.8306], ["Ba", 0.772, 0.1958, 0.9225], ["Hf", 0.951, 0.6694, 0.8294], ["O", 0.7405, 0.7051, 0.4481], ["O", 0.0342, 0.9713, 0.8978], ["O", 0.7187, 0.0584, 0.5365], ["O", 0.6125, 0.096, 0.9822], ["O", 0.0596, 0.3899, 0.8523], ["O", 0.8396, 0.1681, 0.6926], ["O", 0.8282, 0.5061, 0.5837], ["O", 0.6275, 0.6296, 0.9763], ["Hf", 0.8889, 0.8662, 0.9089], ["Ba", 0.3008, 0.4528, 0.6072], ["O", 0.6529, 0.7187, 0.6634], ["Hf", 0.2639, 0.0018, 0.4701], ["Ba", 0.1316, 0.1774, 0.6967], ["O", 0.4299, 0.1957, 0.9508], ["O", 0.8127, 0.9344, 0.86], ["O", 0.3049, 0.4235, 0.8264], ["O", 0.4922, 0.9077, 0.6052], ["Hf", 0.707, 0.5544, 0.7932], ["O", 0.7188, 0.3317, 0.6407], ["Hf", 0.4509, 0.0416, 0.7245], ["O", 0.9779, 0.2779, 0.6387], ["O", 0.8957, 0.0227, 0.6138], ["O", 0.9472, 0.8196, 0.801], ["Ba", 0.0417, 0.4868, 0.9191], ["O", 0.9607, 0.1882, 0.5139], ["Hf", 0.7942, 0.2084, 0.5211], ["O", 0.587, 0.5407, 0.8914], ["O", 0.7848, 0.2752, 0.4627], ["O", 0.7955, 0.4778, 0.955], ["Ba", 0.5607, 0.7823, 0.485], ["O", 0.2769, 0.0274, 0.5239], ["O", 0.1245, 0.0176, 0.6458], ["Hf", 0.6199, 0.906, 0.6442], ["Ba", 0.1015, 0.3291, 0.4906], ["O", 0.3544, 0.9758, 0.8917], ["O", 0.2573, 0.4469, 0.9547], ["Ba", 0.1714, 0.1356, 0.9138], ["O", 0.3096, 0.6242, 0.8786], ["O", 0.371, 0.3779, 0.4339], ["O", 0.8538, 0.6009, 0.6592], ["O", 0.1222, 0.6486, 0.4317], ["O", 0.106, 0.3499, 0.5638], ["O", 0.967, 0.9084, 0.5431], ["O", 0.8385, 0.2273, 0.8554], ["Hf", 0.8923, 0.3711, 0.8279], ["Hf", 0.9786, 0.9257, 0.6579], ["O", 0.9909, 0.2749, 0.951], ["Ba", 0.5286, 0.7585, 0.8678], ["O", 0.5258, 0.56, 0.4598], ["O", 0.0853, 0.9829, 0.4556], ["O", 0.5819, 0.0841, 0.8941], ["O", 0.2108, 0.6626, 0.685], ["Ba", 0.5218, 0.2687, 0.6686], ["Ba", 0.3015, 0.8761, 0.6495], ["O", 0.3337, 0.4205, 0.678], ["O", 0.7499, 0.7466, 0.9111], ["O", 0.313, 0.5827, 0.7585], ["Ba", 0.9844, 0.0607, 0.8272], ["Hf", 0.0441, 0.6372, 0.6631], ["O", 0.9638, 0.4973, 0.4599], ["O", 0.7206, 0.3778, 0.7983], ["O", 0.1188, 0.6435, 0.8128], ["Ba", 0.0843, 0.0822, 0.5697], ["O", 0.0787, 0.5211, 0.6199], ["Hf", 0.7601, 0.8719, 0.8062], ["O", 0.673, 0.3407, 0.5302], ["Ba", 0.4489, 0.3795, 0.7717], ["Ba", 0.198, 0.8019, 0.9142], ["O", 0.6597, 0.0789, 0.6296], ["Ba", 0.5001, 0.0929, 0.5652], ["Hf", 0.8062, 0.9167, 0.5597], ["O", 0.1325, 0.1254, 0.99], ["O", 0.7426, 0.8117, 0.6025], ["Hf", 0.7853, 0.7266, 0.7036], ["O", 0.2975, 0.9724, 0.9639], ["O", 0.89, 0.8777, 0.4247], ["O", 0.6304, 0.1201, 0.432], ["O", 0.2454, 0.1746, 0.4507], ["O", 0.7918, 0.9046, 0.6764], ["O", 0.5365, 0.575, 0.8009], ["O", 0.8031, 0.9809, 0.9513], ["Ba", 0.6441, 0.1443, 0.8203], ["O", 0.5903, 0.9072, 0.8115], ["O", 0.8295, 0.2621, 0.578], ["Hf", 0.1605, 0.3231, 0.8086], ["O", 0.5045, 0.3087, 0.5959], ["O", 0.8512, 0.5057, 0.8704], ["O", 0.8972, 0.5308, 0.7947], ["O", 0.3286, 0.9288, 0.7443], ["O", 0.3517, 0.771, 0.8136], ["O", 0.0575, 0.4958, 0.7037], ["Hf", 0.7948, 0.0212, 0.7239], ["Hf", 0.4701, 0.0191, 0.9305], ["O", 0.2175, 0.3508, 0.7522], ["O", 0.4538, 0.1512, 0.7717], ["Hf", 0.8158, 0.1772, 0.635], ["O", 0.9871, 0.9909, 0.7136], ["O", 0.5031, 0.9002, 0.6875], ["O", 0.6295, 0.0792, 0.7198], ["O", 0.7556, 0.6978, 0.8254], ["O", 0.9834, 0.7224, 0.8838], ["O", 0.5106, 0.8422, 0.949], ["O", 0.3617, 0.1214, 0.6845], ["O", 0.9777, 0.7997, 0.9588], ["Hf", 0.2289, 0.4988, 0.716], ["Ba", 0.4834, 0.7469, 0.7504], ["O", 0.6015, 0.547, 0.5983], ["Hf", 0.7387, 0.6398, 0.6163], ["Hf", 0.7407, 0.5782, 0.9085], ["Ba", 0.4022, 0.4279, 0.8984], ["O", 0.7398, 0.8383, 0.7467], ["O", 0.4441, 0.9882, 0.4554], ["Hf", 0.2867, 0.6124, 0.8209], ["Hf", 0.9745, 0.397, 0.5974], ["Ba", 0.3543, 0.0008, 0.8179], ["O", 0.9914, 0.2887, 0.7867], ["Ba", 0.9658, 0.7715, 0.4883], ["O", 0.1266, 0.63, 0.9815], ["O", 0.9615, 0.7517, 0.7028], ["O", 0.8074, 0.0365, 0.7822]]}, "structure_after_r2scan": {"lattice_angstrom": [[11.361, 0.0, 0.0], [0.0, 11.361, 0.0], [0.0, 0.0, 34.429]], "sites_fractional": [["Ge", 0.9942, 0.9789, 0.4103], ["Ge", 0.2816, 0.2667, 0.4109], ["Ge", 0.0145, 0.5316, 0.4143], ["Ge", 0.2265, 0.7435, 0.4125], ["Ge", 0.5142, 0.0312, 0.412], ["Ge", 0.7307, 0.23, 0.4174], ["Ge", 0.4748, 0.4888, 0.4174], ["Ge", 0.7767, 0.7693, 0.4049], ["Ge", 0.1264, 0.3794, 0.3757], ["Ge", 0.3838, 0.1346, 0.3674], ["Ge", 0.127, 0.8757, 0.3674], ["Ge", 0.371, 0.6263, 0.3743], ["Ge", 0.6238, 0.3795, 0.3767], ["Ge", 0.8767, 0.129, 0.3752], ["Ge", 0.6221, 0.8813, 0.3724], ["Ge", 0.8831, 0.6272, 0.3669], ["Ge", 0.0016, 0.2532, 0.3323], ["Ge", 0.2543, 0.0038, 0.3292], ["Ge", 0.0042, 0.752, 0.3268], ["Ge", 0.2492, 0.5011, 0.3313], ["Ge", 0.5098, 0.2592, 0.329], ["Ge", 0.7521, 0.0038, 0.3312], ["Ge", 0.4985, 0.7504, 0.3316], ["Ge", 0.749, 0.498, 0.3311], ["Ge", 0.125, 0.125, 0.2887], ["Ge", 0.375, 0.375, 0.2887], ["Ge", 0.125, 0.625, 0.2887], ["Ge", 0.375, 0.875, 0.2887], ["Ge", 0.625, 0.125, 0.2887], ["Ge", 0.875, 0.375, 0.2887], ["Ge", 0.625, 0.625, 0.2887], ["Ge", 0.875, 0.875, 0.2887], ["Ge", 0.0, 0.0, 0.2475], ["Ge", 0.25, 0.25, 0.2475], ["Ge", 0.0, 0.5, 0.2475], ["Ge", 0.25, 0.75, 0.2475], ["Ge", 0.5, 0.0, 0.2475], ["Ge", 0.75, 0.25, 0.2475], ["Ge", 0.5, 0.5, 0.2475], ["Ge", 0.75, 0.75, 0.2475], ["Ge", 0.125, 0.375, 0.2062], ["Ge", 0.375, 0.125, 0.2062], ["Ge", 0.125, 0.875, 0.2062], ["Ge", 0.375, 0.625, 0.2062], ["Ge", 0.625, 0.375, 0.2062], ["Ge", 0.875, 0.125, 0.2062], ["Ge", 0.625, 0.875, 0.2062], ["Ge", 0.875, 0.625, 0.2062], ["Ge", 0.0, 0.25, 0.165], ["Ge", 0.25, 0.0, 0.165], ["Ge", 0.0, 0.75, 0.165], ["Ge", 0.25, 0.5, 0.165], ["Ge", 0.5, 0.25, 0.165], ["Ge", 0.75, 0.0, 0.165], ["Ge", 0.5, 0.75, 0.165], ["Ge", 0.75, 0.5, 0.165], ["Ge", 0.125, 0.125, 0.1237], ["Ge", 0.375, 0.375, 0.1237], ["Ge", 0.125, 0.625, 0.1237], ["Ge", 0.375, 0.875, 0.1237], ["Ge", 0.625, 0.125, 0.1237], ["Ge", 0.875, 0.375, 0.1237], ["Ge", 0.625, 0.625, 0.1237], ["Ge", 0.875, 0.875, 0.1237], ["Ge", 0.9955, 0.0011, 0.0823], ["Ge", 0.2477, 0.2545, 0.0832], ["Ge", 0.9972, 0.4988, 0.0828], ["Ge", 0.2536, 0.7489, 0.0817], ["Ge", 0.5036, 0.9954, 0.0832], ["Ge", 0.7458, 0.2526, 0.0802], ["Ge", 0.4965, 0.5003, 0.0787], ["Ge", 0.7529, 0.7486, 0.0833], ["Ge", 0.1212, 0.3772, 0.0411], ["Ge", 0.3705, 0.1194, 0.0462], ["Ge", 0.1201, 0.8704, 0.0435], ["Ge", 0.3767, 0.6329, 0.0352], ["Ge", 0.6145, 0.368, 0.0346], ["Ge", 0.87, 0.1248, 0.0394], ["Ge", 0.6306, 0.8699, 0.0415], ["Ge", 0.8719, 0.6229, 0.0415], ["Ge", 0.0147, 0.2332, 0.9999], ["Ge", 0.2288, 0.0157, 0.0064], ["Ge", 0.0137, 0.7322, 0.0017], ["Ge", 0.2269, 0.5163, 0.9992], ["Ge", 0.4979, 0.2033, 0.9973], ["Ge", 0.738, 0.0026, 0.9982], ["Ge", 0.5266, 0.7487, 0.9944], ["Ge", 0.7259, 0.5244, 0.9998], ["O", 0.685, 0.5581, 0.7392], ["Hf", 0.6329, 0.3561, 0.5861], ["Ba", 0.7272, 0.4968, 0.4895], ["O", 0.2664, 0.8205, 0.4548], ["Ba", 0.8434, 0.3684, 0.7221], ["Ba", 0.1005, 0.7734, 0.7522], ["O", 0.0239, 0.7597, 0.6403], ["O", 0.7364, 0.7668, 0.5227], ["O", 0.1742, 0.1413, 0.8305], ["Ba", 0.7525, 0.195, 0.9234], ["Hf", 0.9288, 0.6391, 0.8312], ["O", 0.739, 0.6965, 0.4471], ["O", 0.0205, 0.9499, 0.8953], ["O", 0.6815, 0.0231, 0.5345], ["O", 0.6088, 0.0923, 0.9839], ["O", 0.0398, 0.3508, 0.8556], ["O", 0.8248, 0.1319, 0.6905], ["O", 0.7954, 0.4795, 0.581], ["O", 0.6196, 0.6271, 0.9802], ["Hf", 0.8684, 0.8542, 0.9092], ["Ba", 0.2912, 0.4399, 0.6074], ["O", 0.6239, 0.6862, 0.6634], ["Hf", 0.2555, 0.0011, 0.4683], ["Ba", 0.1053, 0.1577, 0.6951], ["O", 0.4248, 0.1903, 0.9521], ["O", 0.7936, 0.9155, 0.8595], ["O", 0.2844, 0.3942, 0.8292], ["O", 0.4602, 0.8758, 0.6083], ["Hf", 0.6789, 0.528, 0.7963], ["O", 0.6935, 0.3058, 0.6406], ["Hf", 0.4291, 0.0155, 0.7246], ["O", 0.9525, 0.2445, 0.632], ["O", 0.8648, 0.9959, 0.6112], ["O", 0.9258, 0.7892, 0.8029], ["Ba", 0.0369, 0.4737, 0.9185], ["O", 0.915, 0.1427, 0.5144], ["Hf", 0.752, 0.1789, 0.52], ["O", 0.5864, 0.5229, 0.8957], ["O", 0.7801, 0.2736, 0.4636], ["O", 0.7958, 0.4868, 0.9553], ["Ba", 0.5557, 0.7819, 0.4805], ["O", 0.2607, 0.0186, 0.5225], ["O", 0.0993, 0.998, 0.6427], ["Hf", 0.5938, 0.8745, 0.6445], ["Ba", 0.0415, 0.2843, 0.4824], ["O", 0.3521, 0.9473, 0.8911], ["O", 0.2526, 0.444, 0.9558], ["Ba", 0.1426, 0.1251, 0.9112], ["O", 0.299, 0.6023, 0.8797], ["O", 0.3728, 0.3763, 0.4327], ["O", 0.8254, 0.5698, 0.6582], ["O", 0.1136, 0.6466, 0.431], ["O", 0.0569, 0.328, 0.5555], ["O", 0.9449, 0.8813, 0.5447], ["O", 0.8193, 0.2011, 0.8558], ["Hf", 0.8735, 0.3457, 0.8293], ["Hf", 0.9538, 0.9093, 0.6557], ["O", 0.9779, 0.2673, 0.952], ["Ba", 0.506, 0.7383, 0.8703], ["O", 0.5238, 0.5579, 0.4592], ["O", 0.0768, 0.9937, 0.4535], ["O", 0.5677, 0.0786, 0.896], ["O", 0.1793, 0.6295, 0.6886], ["Ba", 0.4987, 0.2468, 0.6704], ["Ba", 0.2745, 0.8521, 0.6544], ["O", 0.3142, 0.3963, 0.6779], ["O", 0.7251, 0.7446, 0.9145], ["O", 0.2908, 0.5513, 0.7602], ["Ba", 0.9635, 0.0349, 0.8252], ["Hf", 0.0135, 0.5992, 0.6661], ["O", 0.951, 0.4927, 0.4585], ["O", 0.694, 0.3528, 0.802], ["O", 0.0981, 0.6074, 0.8187], ["Ba", 0.0556, 0.068, 0.5686], ["O", 0.0531, 0.4944, 0.6186], ["Hf", 0.7395, 0.843, 0.8071], ["O", 0.6361, 0.3186, 0.5284], ["Ba", 0.4276, 0.3504, 0.7741], ["Ba", 0.1828, 0.7881, 0.9136], ["O", 0.6333, 0.0476, 0.6303], ["Ba", 0.4669, 0.0628, 0.5678], ["Hf", 0.7821, 0.8898, 0.5595], ["O", 0.126, 0.1249, 0.9901], ["O", 0.7142, 0.7835, 0.6019], ["Hf", 0.7581, 0.6915, 0.7051], ["O", 0.2824, 0.9753, 0.9612], ["O", 0.8828, 0.8748, 0.425], ["O", 0.6279, 0.1193, 0.4329], ["O", 0.239, 0.1765, 0.4503], ["O", 0.7715, 0.8667, 0.6769], ["O", 0.5086, 0.5502, 0.8063], ["O", 0.7952, 0.9781, 0.9517], ["Ba", 0.6255, 0.1145, 0.8221], ["O", 0.5701, 0.878, 0.813], ["O", 0.7848, 0.2313, 0.5761], ["Hf", 0.1412, 0.2959, 0.81], ["O", 0.4742, 0.2813, 0.5973], ["O", 0.8443, 0.4832, 0.8707], ["O", 0.8699, 0.5048, 0.7952], ["O", 0.3056, 0.9029, 0.7431], ["O", 0.3225, 0.7468, 0.8133], ["O", 0.039, 0.4432, 0.7004], ["Hf", 0.771, 0.9876, 0.7233], ["Hf", 0.4557, 0.0071, 0.9312], ["O", 0.2, 0.3205, 0.7535], ["O", 0.4331, 0.1223, 0.7722], ["Hf", 0.7876, 0.1513, 0.6335], ["O", 0.967, 0.9524, 0.7128], ["O", 0.4834, 0.8719, 0.6897], ["O", 0.6096, 0.0535, 0.7194], ["O", 0.7317, 0.6698, 0.8299], ["O", 0.9477, 0.6966, 0.8869], ["O", 0.4975, 0.8375, 0.9534], ["O", 0.3389, 0.0948, 0.6848], ["O", 0.9693, 0.7964, 0.9592], ["Hf", 0.2079, 0.4667, 0.7164], ["Ba", 0.4599, 0.72, 0.7516], ["O", 0.5684, 0.5181, 0.5986], ["Hf", 0.7066, 0.6117, 0.6163], ["Hf", 0.7402, 0.5763, 0.907], ["Ba", 0.3974, 0.4112, 0.9004], ["O", 0.7159, 0.8069, 0.7478], ["O", 0.4359, 0.9889, 0.454], ["Hf", 0.2703, 0.5847, 0.8222], ["Hf", 0.9455, 0.3766, 0.5947], ["Ba", 0.3298, 0.9731, 0.8173], ["O", 0.9707, 0.2672, 0.7871], ["Ba", 0.9527, 0.7555, 0.4879], ["O", 0.1208, 0.6275, 0.9818], ["O", 0.9312, 0.6826, 0.7127], ["O", 0.7858, 0.0054, 0.7814]]}, "definitions": "The barrier for holes is the channel's valence edge less the insulator's, and that for electrons is the insulator's conduction edge less the channel's. By our own rule, the glass's valence edge passes over one filled level for every 20 anions, which in oxides usually puts it 0.2 to 0.7 eV under the highest, and with nitrogen can put it further. Its conduction edge passes over up to as many empty levels that are spread over fewer than ten atoms.", "run_times": ["r²SCAN and HSE06 on the channel's crystal in our DFT code (8 atoms): 44 s on 16 vCPUs (Intel Xeon).", "melt, quench and vibrations of the glass with PET-MAD, 6 runs (95 atoms): 847 to 1,868 s each on 4 vCPUs (AMD EPYC, Intel Xeon).", "r²SCAN relaxation of the glass in our DFT code, 6 runs (95 atoms): 130 to 1,600 s each on 16 vCPUs (AMD EPYC, Intel Xeon).", "levels of the glass in our DFT code, once with HSE06 and twice with dielectric-dependent PBE0, 6 runs (95 atoms): 449 to 1,434 s each on 16 vCPUs (AMD EPYC, Intel Xeon).", "melt and quench of the insulator on the channel with PET-MAD, 10 runs (219 atoms): 975 to 1,292 s each on 16 vCPUs (AMD EPYC).", "r²SCAN relaxation of the stack in our DFT code, 10 runs (219 atoms): 273 to 597 s each on 16 vCPUs (AMD EPYC)."]}